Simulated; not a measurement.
{"formula": "K6Fe2O5", "space_group": "Cm", "property": "magnetic ground state among collinear orders", "method": {"name": "r²SCAN+U (U = 2.5 eV on Fe)", "program": "dft", "known_error": "On oxides and halides with a U in our tests, it told rightly whether a magnet has a net moment or is an antiferromagnet in 158 of 184, missed measured ordered moments by 0.3 μB on average, and gave an order to 10 of 11 that really have none. Its competing phases and elements may have used any of our builds. Put on one zero, their energies agreed within 0.13 meV per atom in nine of ten, but about one magnetic run in fifty ended in another state."}, "notes": ["The moments are spins alone, and a site's is that within a sphere whose radius is about 0.4 of its atom's shortest bond.", "A label such as Fe1 counts that element's sites, in the structure's order.", "In our tests on oxides, the gap in r²SCAN with a U missed measured ones by 0.5 eV on average, and was about as often too wide as too narrow."], "caution": "Some of these results are doubtful; see the notes after them.", "values": {"magnetic_order": "antiferromagnetic", "kind_of_order_is_decided_in_this_method": true, "net_moment_μB_per_formula_unit": 0.0, "site_moments_μB": {"Fe1": [3.23, -3.23], "Fe2": [3.21, -3.21], "O2": [0.13, -0.13], "O3": [0.13, -0.13]}, "list_of_orders": [{"order": "the ground state's order (spins opposed in all of the Fe1–Fe2 pairs at 3.57 Å, all at 4.89 Å, all at 5.19 Å and none at 6.22 Å)", "energy_meV_per_magnetic_atom": -55}, {"order": "spins opposed in all of the Fe1–Fe2 pairs at 3.57 Å, all at 4.89 Å, all at 5.19 Å and all at 6.22 Å", "energy_meV_per_magnetic_atom": -54}, {"order": "spins opposed in all of the Fe1–Fe2 pairs at 3.57 Å, all at 4.89 Å, none at 5.19 Å and all at 6.22 Å", "energy_meV_per_magnetic_atom": -51}, {"order": "spins opposed in all of the Fe1–Fe2 pairs at 3.57 Å, none at 4.89 Å, all at 5.19 Å and half at 6.22 Å", "energy_meV_per_magnetic_atom": -51}, {"order": "parallel spins", "energy_meV_per_magnetic_atom": 0}]}, "structure": {"cell": {"a": 6.878, "b": 11.4, "c": 6.635, "beta": 92.78}, "sites": [["K", "2a", 0, 0, 0], ["K", "2a", 0.2858, 0, 0.6591], ["K", "4b", 0.1375, 0.2903, 0.8235], ["K", "4b", 0.1408, 0.2587, 0.3307], ["Fe", "2a", 0.43, 0, 0.1606], ["Fe", "2a", 0.8309, 0, 0.5238], ["O", "2a", 0.5731, 0, 0.4115], ["O", "4b", 0.3378, 0.1401, 0.0484], ["O", "4b", 0.4466, 0.3593, 0.6016]], "relaxed_in": "r²SCAN+U (U = 2.5 eV on Fe)", "starting_structure": "a calculated one from the Materials Project"}, "ground_state": {"method": "r²SCAN+U", "program": "dft", "energy_above_hull_meV_per_atom": 5}, "notes_on_the_results": {"notes": ["By their coarse meshes of k-points, the list's energies can be several meV off.", "The lowest calculated mixture of competing phases rests on the fitted energy of Fe, with which that metal's compounds are usually off by 0.1 eV for each of its atoms, and seldom by over 0.3. Alloys and other metal-rich compounds of Fe are left out in r²SCAN+U, and one of them might lower the mixture.", "Spins are opposed in all of the Fe1–Fe2 pairs at 3.57 Å and in all at 4.87 Å. The spins form alternating (120) layers, 2.2 Å apart. The pairs that O bridges at over 140° are Fe–O–Fe at 3.57 Å (142°), all opposed.", "This is the lowest state found from 15 collinear starts. The list's distances and energies, per Fe, are from rougher runs with fewer k-points, on the structure relaxed from parallel spins. With the two compared states relaxed and with the full k-points, this state lies 58 meV per Fe below parallel spins. The list leaves out further states, from −51 up."]}}